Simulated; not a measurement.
{"formula": "ZnNiCoF6", "space_group": "P-31c", "property": "magnetic ground state among collinear orders", "method": {"name": "r²SCAN+U (U = 2.4 eV on Ni and 2.3 eV on Co)", "program": "dft", "known_error": "On oxides and halides with a U in our tests, it told rightly whether a magnet has a net moment or is an antiferromagnet in 158 of 184, missed measured ordered moments by 0.3 μB on average, and gave an order to 10 of 11 that really have none. Its competing phases and elements may have used one too. Put on one zero, their energies agreed within 0.13 meV per atom in nine of ten, but about one magnetic run in fifty ended in another state."}, "notes": ["The moments are spins alone, and a site's is that within a sphere whose radius is about 0.4 of its atom's shortest bond.", "In our tests on five chlorides and bromides, the gap in r²SCAN with a U was up to 1.5 eV too narrow. We have tested no fluoride, whose gap may be several eV too narrow."], "caution": "Some of these results are doubtful; see the notes after them.", "values": {"magnetic_order": "ferrimagnetic", "kind_of_order_is_decided_in_this_method": true, "net_moment_μB_per_formula_unit": 1.0, "magnetisation_T": 0.12, "site_moments_μB": {"Ni": -1.76, "Co": 2.64}, "list_of_orders": [{"order": "the ground state's order (spins opposed in all of the Co–Ni pairs at 3.69 Å and none of the Co–Co pairs at 5.29 Å)", "energy_meV_per_magnetic_atom": -15.3}, {"order": "spins opposed in 2/3 of the Co–Ni pairs at 3.69 Å and 2/3 of the Co–Co pairs at 5.29 Å", "energy_meV_per_magnetic_atom": -10.5}, {"order": "spins opposed in half of the Co–Ni pairs at 3.69 Å and none of the Co–Co pairs at 5.29 Å", "energy_meV_per_magnetic_atom": -8.2}, {"order": "parallel spins", "energy_meV_per_magnetic_atom": 0}]}, "structure": {"cell": {"a": 5.154, "c": 8.751}, "sites": [["Zn", "2c", "1/3", "2/3", 0.25], ["Ni", "2b", 0, 0, 0], ["Co", "2d", "2/3", "1/3", 0.25], ["F", "12i", -0.0026, 0.3284, 0.6273]], "relaxed_in": "r²SCAN+U (U = 2.4 eV on Ni and 2.3 eV on Co)", "starting_structure": "a calculated one from the Alexandria database"}, "ground_state": {"method": "r²SCAN+U", "program": "dft", "energy_above_hull_meV_per_atom": 36}, "notes_on_the_results": {"notes": ["By their coarse meshes of k-points, the list's energies can be several meV off.", "Spins are opposed in all of the Co–Ni pairs at 3.69 Å and in none of the Ni–Ni pairs at 4.38 Å.", "This is the lowest state found from ten collinear starts. The list's distances and energies, per Ni or Co atom, are from rougher runs with fewer k-points, on the structure relaxed from parallel spins. With the full k-points, and relaxed only where that promised a gain, this state lies 15.3 meV per Ni or Co atom below parallel spins. Relaxing this order promised next to no gain, so its structure is the one to which the parallel start relaxed. The list leaves out further states, from −8.2 up.", "The electrons with a U may settle in several states, and this is the lowest that a search found in this cell."]}}